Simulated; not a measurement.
{"formula": "RhSi4", "space_group": "P3_121", "property": "optical response and colour of a metal", "method": {"name": "r²SCAN", "program": "dft", "known_error": "In our tests on 21 metals, its reflectance near 633 nm missed the measured one by 4 percentage points in the median, but by 19 to 28 in copper, TiN and AuAl₂, and in an earlier test by 38 in VN."}, "notes": ["The spectrum is that of independent particles, without local fields or spin–orbit coupling. The free electrons' damping isn't calculated, but taken as 0.1 eV. The transitions between bands are smeared by 0.1 eV, and their lifetimes, which would smooth peaks and dips, are left out.", "A reflectance is a flat surface's at normal incidence, and the colour is that of its mirror reflection in daylight. They and ε are means over polarisations. The film is free-standing and has that mean ε, and the sunlight is AM1.5G. The sphere is far smaller than the wavelength, and a value for a range is a mean over photon energy.", "The lowest plasmon is taken as the first energy at which ε₁ rises through zero with an ε₂ under 2, or under 5 if that zero is sharp. The strongest peak of energy loss can lie far higher. Over 8 eV ε₁ often grazes zero, so the plasmon can be many eV wide, and another zero could have counted. Its energy hasn't been tested against measurement."], "structure": {"cell": {"a": 5.931, "c": 7.496}, "sites": [["Rh", "3a", 0.3157, 0, "1/3"], ["Si", "3b", 0.0612, 0, "5/6"], ["Si", "3b", 0.6022, 0, "5/6"], ["Si", "6c", 0.2175, 0.4672, 0.9569]], "relaxed_in": "r²SCAN", "starting_structure": "a guess, made by putting other elements into another crystal's structure, and relaxing or resizing it with learned potentials"}, "values": {"unscreened_plasma_energy_of_free_electrons_eV": 2.28, "least_unscreened_plasma_energy_over_polarisations_eV": 2.19, "polarisation_of_plasmon_and_onset": "along c", "lowest_plasmon_eV": 19.91, "interband_onset_eV": null, "reflectance_percent": {"450 nm": 55, "550 nm": 54, "633 nm": 52, "650 nm": 51}, "permittivity_at_633_nm": {"ε1": 23, "ε2": 22}, "interband_ε2": {"0.5 eV": 32, "0.75 eV": 29, "1 eV": 18, "1.25 eV": 20, "1.5 eV": 18, "2 eV": 23, "3 eV": 25, "5 eV": 14}, "colour_CIELAB": {"L*": 78, "a*": 0, "b*": -1, "C*": 1}, "sunlight_absorbed_by_an_opaque_piece_percent": 48, "daylight_through_a_10_nm_film_percent": 15, "width_of_hyperbolic_range_eV": 0.0, "absorption_of_a_small_sphere_in_water_um2_per_um3": {"400 to 700 nm": 7.1, "700 to 1350 nm": 3.1}, "mean_interband_ε2_from_800_to_2500_nm": 23}, "ground_state": {"method": "r²SCAN", "program": "dft", "energy_above_hull_meV_per_atom": 119, "magnetic_order": "none"}, "notes_on_the_results": {"notes": ["The free electrons' plasma energy is 2.28 eV (2.2 across c and 2.4 along c). The plasmon is given for light polarised along c, where the crystal conducts best. That polarisation's ε₁ first rises through zero at 0.32 eV, but with an ε₂ of 45 that is too damped to count as a plasmon. The lowest zero that is sharp, or has little loss, is the plasmon at 19.91 eV.", "Up to 8 eV, the mean ε₂ of the transitions between bands has local peaks of 33 at 0.6 eV and 29 at 2.2 eV. For light polarised along c, the ε₂ of the transitions between bands is already over 1 at 0.3 eV, the lowest energy that is looked at, so no onset is given. A clear window, in which it stays under 1 just above the plasmon, is looked for only where the plasmon lies under 5 eV.", "The absorption of a small sphere of it in water has no strong, clear peak between 0.5 and 5 eV, but rises to 37 μm² per μm³ by 5 eV. The sphere's plasmon needs ε₁ near −3.5 and a small ε₂.", "From 3.54 eV to 3.77 eV, ε₁ is negative for one polarisation and positive for another. But to count as hyperbolic it has to be larger in size than ε₂ in both, and no such range is 0.05 eV wide. Within that stretch it comes nearest at 3.55 eV, where ε is −0.24 + 25i across c and 0.18 + 21i along c."]}, "run_times": {"this_property": ["r²SCAN single point with independent-particle optics (15 atoms, 288 k-points, 135 bands, k·p interpolation between the k-points): 89 s on 4 vCPUs (AMD EPYC)."]}}